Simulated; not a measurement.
{"formula": "Sc4Ru2CuZn", "space_group": "R-3m", "property": "Mössbauer parameters", "of": {"nucleus": "99Ru"}, "method": {"name": "r²SCAN", "program": "dft", "known_error": "In our tests its isomer shifts missed 11 measured ones by 0.06 mm/s on average, of a range of 1.9."}, "notes": ["The parameters are for atoms at rest. Velocities are for the γ ray of 89.4 keV. The coupling is eQVzz, for the excited level's tabulated quadrupole moment Q of +231 mb (Stone, IAEA, INDC(NDS)-0833, 2021).", "The isomer shift is against Ru metal, from the density at the nucleus by a straight line that is fitted to the measured shifts of 11 sites. Four of those are complex ions, which we calculated in salts of our own choice. We haven't compared this nucleus's calculated couplings with measured ones."], "structure": {"cell": {"a": 4.568, "c": 22.398}, "sites": [["Sc", "6c", 0, 0, 0.1234], ["Sc", "6c", 0, 0, 0.3736], ["Ru", "6c", 0, 0, 0.2495], ["Cu", "3a", 0, 0, 0], ["Zn", "3b", 0, 0, 0.5]], "relaxed_in": "r²SCAN", "starting_structure": "a calculated one from the Alexandria database"}, "values": {"sites": {"Ru": {"isomer_shift_mm_per_s": 0.14, "quadrupole_coupling_mm_per_s": -0.02, "Vzz_1e21_V_per_m2": -0.26, "asymmetry": 0, "Vzz_axis": "along c (towards a neighbouring Sc)"}}}, "ground_state": {"method": "r²SCAN", "program": "dft", "energy_above_hull_meV_per_atom": 31, "magnetic_order": "none"}, "notes_on_the_results": {"notes": ["By Löwdin's projections, Ru's d orbitals hold 7.67 electrons, and dxy + dx²−y² − (dxz + dyz)/2 − dz² is 0.00, with z along the axis of Vzz. These counts move charge from anions to cations, so they compare only between sites with like neighbours, and to about 0.03 electron. A positive imbalance makes Vzz more positive, but uneven p orbitals, which aren't counted, often outweigh it."]}, "run_times": {"this_property": ["r²SCAN single point with electric field gradients (8 atoms, 2,916 k-points): 17 s on 16 vCPUs (AMD EPYC).", "r²SCAN single point with electric field gradients (8 atoms, 1,372 k-points): 22 s on 4 vCPUs (AMD EPYC).", "r²SCAN single point (8 atoms, 864 k-points): 31 s on 4 vCPUs (AMD EPYC).", "Together these used 8.1 vCPU-minutes."]}}